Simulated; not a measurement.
{"subject": "Diffusion of one Mg adatom on Nb(100)", "series": ["Adatoms on Nb(100), in which the adatom changes", "Mg adatoms on metals' bcc (100) faces, in which the substrate's metal changes"], "substrate": "The cell has Nb₉₆ and one adatom, in 13.17 × 13.17 Å at 90°, and is 23.7 Å high. It was cut from the bcc crystal (a = 3.294 Å in r²SCAN+rVV10), and its lowest 32 atoms are held. The clean slab was relaxed in each semilocal method, also from one random shake, which found nothing lower by over 0.02 eV. No other reconstruction was tried, whatever the real face does.", "method": {"r²SCAN+rVV10": "Plane-wave PAW in the DFT code, with a cutoff of 450 eV (the middle of a smooth one), 3 × 3 k-points centred on Γ, Gaussian smearing of 0.15 eV extrapolated to zero, and a dipole correction. Sites and saddles were run without spin, unless a test of each found a lower magnetic state. Each site and saddle is converged to 0.03 eV/Å on DFT's own forces, and each saddle's DFT curvature along its path is negative or nearly zero, unless a doubt says otherwise. Forces had an SCF tolerance of 1e-6 eV an atom, which is looser than the default. Each energy had the default, and the program's search for lower electronic states.", "PBEsol": "Converged in the same way at its own lattice constant (-0.7%), with a cutoff of 420 eV. Its points began at r²SCAN+rVV10's, and it had no search of its own for other sites or paths.", "RPBE": "Converged in the same way at its own lattice constant (+1.1%), with a cutoff of 420 eV. Its points began at r²SCAN+rVV10's, and it had no search of its own for other sites or paths.", "search": "The learned potential PET-MAD-S v1.6.0, corrected to this case's 14 r²SCAN+rVV10 points, proposed the structures. From 5 unlike places it found 1 site and traced 1 path between sites, and 2 exchanges with one surface atom, of which DFT followed the lowest if it came within about 0.6 eV of the hops. Every energy here is DFT's, but which sites a saddle joins, and the stability of each point in other directions, rest on that corrected potential. An exchange that DFT didn't follow can still end far below the adatom's lowest site.", "left_out": "The energies have no zero-point or thermal part, and no spin–orbit coupling. The cell is neutral, and the surface has no defects but those named."}, "known_errors": ["Against 87 measured barriers on flat faces, mostly of metals, r²SCAN+rVV10's median error is 26% (0.08 eV), more often too high than too low, which misses our mark of 20%. Between cases that share an adatom or a substrate and differ by over 0.1 eV, it has the right order in 169 of 186 pairs, with a mean error of 47% of the mean difference. The measurements have errors too, and those of different laboratories sometimes differ severalfold. On the 67 that all three have, the median errors are 25% in r²SCAN+rVV10, 26% in PBEsol and 19% in RPBE.", "Against 26 measured adsorption energies of metal atoms, nearly all on metals, r²SCAN+rVV10's median error is 26% (0.53 eV; always guessing the measured median gives 15%), and it binds too strongly in 21. That misses our mark of 10%.", "A harder search from other starts, begun on another potential, was made for 24 random cases of this sort. It changed none of 31 barriers by over 0.03 eV, and 2 more had a value in only one of the searches. Rearranged structures are only met by chance, and it met one over 0.1 eV below the usual search's lowest in 1 of those cases. In one its lowest site was 1.6 eV (20%) higher.", "In 15 random cases on flat metals, two more layers with a finer k-mesh and more vacuum changed barriers by a mean of 0.01 eV (2% of their mean size) and at most 0.03 eV, and adsorption energies by a mean of 0.04 eV (1% or less of their mean size) and at most 0.14 eV. In 1 case the larger cell gave no barrier. In one more the two cells' lowest sites were unlike structures, 2.8 eV apart.", "In 11 random cases on flat metals, a wider cell changed barriers by a mean of 0.01 eV (3% of their mean size) and at most 0.07 eV, and adsorption energies by a mean of 0.04 eV (1% of their mean size) and at most 0.11 eV. In one more the two cells' lowest sites were unlike structures, 1.1 eV apart."], "meanings": "An adsorption energy is from the clean slab and the free atom, and is negative where the atom binds. A barrier for hopping is the highest saddle on the lowest route that was found from the adatom's lowest site to a copy of it, less that site's energy. A structure counts as rearranged, and not as a site, if an atom of the slab has left its place, or if the adatom lies over 2 Å below where it would touch the slab from above (by covalent radii).", "energies_eV": {"barrier for hopping, in the easiest direction": {"r²SCAN+rVV10": 0.471, "PBEsol": 0.471, "RPBE": 0.399}, "adsorption energy": {"r²SCAN+rVV10": -1.889, "PBEsol": -1.852, "RPBE": -1.352}}, "agreement_between_methods": ["The barrier for hopping spans 0.072 eV among these 3 methods, or 16% of their mean size.", "The adsorption energy spans 0.537 eV among these 3 methods, or 32% of their mean size.", "They agree on the sign of each energy that more than one of them gives."], "rates_per_second": {"about": "At 25, 100, 250 and 400 °C, for crossing one copy of that saddle from the site that its barrier counts from, by transition-state theory with no tunnelling or recrossing. Every method takes r²SCAN+rVV10's prefactors, which treat the adatom alone, on a held slab, as a quantum harmonic oscillator. The prefactors haven't been checked against measurements, and an error of 0.1 eV in a barrier changes a rate 49-fold at 25 °C and 5.6-fold at 400 °C.", "hopping, in the easiest direction": {"prefactor": "4.7e12, 4.7e12, 4.7e12, 4.7e12 (from vibrations of 4.4, 4.4 and 5.5 THz at the site, and 4.2 and 5.4 THz across the saddle)", "r²SCAN+rVV10": "5.2e4, 2.0e6, 1.4e8, 1.4e9", "PBEsol": "5.2e4, 2.0e6, 1.4e8, 1.4e9", "RPBE": "8.5e5, 1.9e7, 6.7e8, 4.8e9", "fastest_over_slowest": "16, 9.4, 4.9, 3.5"}}, "routes_in_r²SCAN+rVV10": {"barrier for hopping, in the easiest direction": "Routes of this height span the whole plane. On the corrected potential one of them has 1 move, of 3.3 Å, and advances by (0.0, -3.3) Å."}, "sites_and_saddles_in_r²SCAN+rVV10": {"lowest site": {"place": "a fourfold hollow", "nearest_neighbours_A": "4 Nb at 3.01, 1 Nb at 3.31", "height_over_the_clean_slab's_outermost_atom_A": 1.91, "most_displaced_atom_of_the_slab": "Nb, by 0.05 Å", "adatom's_Bader_charge_e": 0.77, "adatom's_Hirshfeld_moment_muB": 0.11, "cell's_moment_muB": 0.88, "change_in_the_work_function_eV": 0.09, "atoms_around_the_adatom_A": "Mg 0.00 0.00 0.00; Nb -1.66 1.67 -1.88; Nb 1.67 1.67 -1.88; Nb 1.67 -1.67 -1.88; Nb -1.66 -1.67 -1.88; Nb 0.00 0.00 -3.31"}, "saddle of the hop": {"energy_over_the_lowest_site_eV": 0.471, "place": "a bridge", "nearest_neighbours_A": "2 Nb at 2.90", "height_over_the_clean_slab's_outermost_atom_A": 2.27, "most_displaced_atom_of_the_slab": "Nb, by 0.17 Å", "adatom's_Bader_charge_e": 0.54, "adatom's_Hirshfeld_moment_muB": 0.0, "change_in_the_work_function_eV": -0.04, "adatom's_rough_share_of_the_motion_along_the_path": 0.95, "atoms_around_the_adatom_A": "Mg 0.00 0.00 0.00; Nb -1.81 0.00 -2.26; Nb 1.82 0.00 -2.26; Nb 0.00 -1.61 -3.72; Nb 0.00 1.61 -3.72; Nb -1.63 -3.19 -2.26; Nb 1.63 -3.19 -2.25; Nb -1.63 3.20 -2.26; Nb 1.63 3.20 -2.25"}}, "clean_surface": {"work_function_eV": {"r²SCAN+rVV10": 3.64, "PBEsol": 3.66, "RPBE": 3.39}, "top_layer's_d_band_centre_from_the_Fermi_level_eV": {"r²SCAN+rVV10": {"Nb": 0.66}}}, "free_atom": {"moment_muB": {"r²SCAN+rVV10": 0.0, "PBEsol": 0.0, "RPBE": 0.0}}, "run_times": ["r²SCAN+rVV10 relaxation of a bulk metal in the DFT code (1 atoms): 10 s on 8 vCPUs (AMD EPYC).", "r²SCAN+rVV10 relaxation of a clean slab (96 atoms): 1,505 s on 16 vCPUs (AMD EPYC).", "search for sites and paths on the learned potential PET-MAD-S v1.6.0 (97 atoms): 376 s on 8 vCPUs (AMD EPYC).", "r²SCAN+rVV10 single points that steer the search in the DFT code, 3 runs (97 atoms): 13 to 21 s each on one H100.", "search for sites and paths on the learned potential PET-MAD-S v1.6.0, corrected to the DFT points so far, 2 runs (97 atoms): 367 to 415 s each on 8 vCPUs (AMD EPYC).", "r²SCAN+rVV10 points that settle a minimum, and its search for lower states, in the DFT code (97 atoms): 178 s on one H100.", "r²SCAN+rVV10 points that settle a saddle, and its search for lower states, in the DFT code (97 atoms): 121 s on one H100.", "r²SCAN+rVV10 single point of a clean slab, with the search for lower states, in the DFT code (96 atoms): 2,869 s on 16 vCPUs (Intel Xeon).", "r²SCAN+rVV10 states of a free atom in the DFT code (1 atoms): 36 s on 8 vCPUs (AMD EPYC).", "r²SCAN+rVV10 single points for the adatom's vibrations in the DFT code, 2 runs (97 atoms): 31 to 54 s each on one H100.", "PBEsol relaxation of a bulk metal in the DFT code (1 atoms): 8 s on 8 vCPUs (AMD EPYC).", "PBEsol relaxation of a clean slab, 2 runs (96 atoms): 76 to 498 s each on 16 vCPUs (Intel Xeon).", "PBEsol single point of a clean slab, with the search for lower states, in the DFT code (96 atoms): 527 s on 16 vCPUs (Intel Xeon).", "PBEsol states of a free atom in the DFT code (1 atoms): 6 s on 8 vCPUs (AMD EPYC).", "PBEsol points that settle a minimum, and its search for lower states, in the DFT code (97 atoms): 32 s on one H100.", "PBEsol points that settle a saddle, and its search for lower states, in the DFT code (97 atoms): 39 s on one H100.", "RPBE relaxation of a bulk metal in the DFT code (1 atoms): 8 s on 8 vCPUs (AMD EPYC).", "RPBE relaxation of a clean slab, 2 runs (96 atoms): 34 to 669 s each on 16 vCPUs (AMD EPYC).", "RPBE single point of a clean slab, with the search for lower states, in the DFT code (96 atoms): 440 s on 16 vCPUs (AMD EPYC).", "RPBE states of a free atom in the DFT code (1 atoms): 7 s on 8 vCPUs (AMD EPYC).", "RPBE points that settle a minimum, and its search for lower states, in the DFT code (97 atoms): 43 s on one H100.", "RPBE points that settle a saddle, and its search for lower states, in the DFT code (97 atoms): 93 s on one H100."]}